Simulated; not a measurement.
{"formula": "Y4ZnGa3", "space_group": "Pmm2", "property": "relaxed structure and formation energy", "method": {"name": "r²SCAN", "program": "dft", "known_error": "On alloys and other crystals with few anions or none in our tests, it missed measured formation enthalpies by 0.05 eV per atom and volumes by 1.5% on average. Its competing phases and elements may have used any of our builds. Put on one zero, their energies agreed within 0.13 meV per atom in nine of ten, but about one magnetic run in fifty ended in another state."}, "notes": ["A learned potential took the relaxation's first steps, and DFT finished it. No distortion of lower symmetry was looked for, except any that an order of spins or orbitals brings, so the crystal may be unstable against one.", "The hull is built from a list of measured and predicted phases of these elements, in the same method. Most of those were relaxed by a learned potential and then loosely by DFT, which in a few left the potential's cell as it was.", "In our tests the cohesive energies of 22 transition metals missed by 0.4 eV per atom on average, and a compound carries its elements' errors in proportion.", "The states at the Fermi level are averaged over about 0.1 eV.", "A label such as Y1 counts that element's sites, in the structure's order.", "The formation energy is relative to hcp Y (ferromagnetic in r²SCAN, unlike the real metal; the moments lower that metal by about 40 meV per Y atom), hcp Zn and α-Ga."], "caution": "Some of these results are doubtful; see the notes after them.", "values": {"formation_energy_eV_per_atom": -0.649, "energy_above_hull_meV_per_atom": 22, "cohesive_energy_eV_per_atom": 3.96, "band_gap_eV": 0.0, "states_at_fermi_level_per_eV_per_atom": 0.67, "unenhanced_sommerfeld_coefficient_mJ_per_K2_per_mol_of_atoms": 1.58, "density_g_per_cm3": 5.48, "volume_Å3_per_atom": 23.89, "magnetic_order": "ferromagnetic", "kind_of_order_is_decided_in_this_method": true, "net_moment_μB_per_formula_unit": 0.86, "dimensions_of_bonding": 3, "is_polar": true, "nearest_neighbours_Å": {"Ga–Ga": 2.6, "Zn–Ga": 2.62, "Y–Ga": 3.03, "Y–Zn": 3.05}, "neighbours": {"Y1": "6 Ga (4 at 3.04 and 2 at 3.15 Å), 1 Zn at 3.17 Å and 6 Y (2 at 3.71 and 4 at 3.80 Å)", "Y2": "5 Ga (4 at 3.03 and 1 at 3.14 Å), 2 Zn at 3.15 Å and 6 Y (2 at 3.73 and 4 at 3.80 Å)", "Y3": "7 Ga (4 at 3.04, 1 at 3.11 and 2 at 3.15 Å) and 6 Y (2 at 3.71 and 4 at 3.80 Å)", "Y4": "4 Zn at 3.05 Å, 3 Ga (1 at 3.14 and 2 at 3.19 Å) and 6 Y (2 at 3.73 and 4 at 3.80 Å)", "Zn": "2 Ga at 2.62 Å (104° apart) and 7 Y (4 at 3.05, 2 at 3.15 and 1 at 3.17 Å)", "Ga1 and Ga3": "2 Ga at 2.60 Å (105° apart) and 7 Y at 3.04 to 3.15 Å", "Ga2": "2 Zn at 2.62 Å (104° apart) and 7 Y (4 at 3.03, 1 at 3.11 and 2 at 3.19 Å)"}, "lowest_mixture_of_other_formulas": [{"formula": "YGa", "space_group": "Cmcm", "share_of_atoms": 0.5, "formation_energy_eV_per_atom": -0.764, "structure_is_from": "the Materials Project"}, {"formula": "Y3Ga2", "space_group": "I4/mcm", "share_of_atoms": 0.312, "formation_energy_eV_per_atom": -0.653, "structure_is_from": "the Materials Project"}, {"formula": "YZn2", "space_group": "Imma", "share_of_atoms": 0.188, "formation_energy_eV_per_atom": -0.453, "structure_is_by_analogy": true}], "energy_above_that_mixture_meV_per_atom": 22}, "structure": {"cell": {"a": 4.12, "b": 4.222, "c": 10.986}, "sites": [["Y", "1a", 0, 0, 0], ["Y", "1b", 0, 0.5, 0.499], ["Y", "1c", 0.5, 0, 0.2809], ["Y", "1d", 0.5, 0.5, 0.7822], ["Zn", "1a", 0, 0, 0.7117], ["Ga", "1b", 0, 0.5, 0.2131], ["Ga", "1c", 0.5, 0, 0.5639], ["Ga", "1d", 0.5, 0.5, 0.0684]], "relaxed_in": "r²SCAN", "before_relaxation": {"source": "a calculated one from the Alexandria database", "space_group": "Pmm2", "cell": {"a": 4.143, "b": 4.225, "c": 11.026}, "sites": [["Y", "1a", 0, 0, 0], ["Y", "1b", 0, 0.5, 0.4979], ["Y", "1c", 0.5, 0, 0.2812], ["Y", "1d", 0.5, 0.5, 0.7829], ["Zn", "1a", 0, 0, 0.7147], ["Ga", "1b", 0, 0.5, 0.2144], ["Ga", "1c", 0.5, 0, 0.5623], ["Ga", "1d", 0.5, 0.5, 0.0663]]}}, "notes_on_the_results": {"notes": ["Another structure of this formula, one from the Materials Project in space group Imm2, lies 8 meV per atom below the crystal. That structure has a formation energy of −0.657 eV per atom and 23.8 Å³ per atom, and is listed with 8 atoms in its primitive cell. On its own mesh of k-points, that structure's gap is zero in r²SCAN.", "DFT often gives a metal weak moments that the real one lacks, so this one's may not be real."]}, "run_times": {"relaxation_and_ground_state": ["The learned potential PET-MAD, first guess at the structure, which DFT may not use (8 atoms): 11 s on 4 vCPUs (AMD EPYC).", "r²SCAN single point, 12 runs (8 atoms): from 12 s (196 k-points, light settings) to 82 s (196 k-points, spin-polarised, light settings) on 4 vCPUs, summing to 7.2 min.", "r²SCAN single point (8 atoms, 432 k-points, spin-polarised): 28 s on 16 vCPUs (AMD EPYC).", "r²SCAN relaxation, 2 runs (8 atoms, 196 k-points, 6 steps): 12 s and 25 s (spin-polarised) on 16 vCPUs (AMD EPYC).", "r²SCAN single point with band energies (8 atoms, 432 k-points, bands at 219 k-points, spin-polarised): 45 s on 16 vCPUs (AMD EPYC).", "Together these used 59 vCPU-minutes."]}}